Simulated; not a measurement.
{"molecule": "NbCl5(NHMe2)", "what": "The cross section and rate for the ionisation of pentachloro(dimethylamine)niobium by electrons, with its polarisability, in the gas", "formula": "C2H7Cl5NNb", "ligands": {"NHMe2": "dimethylamine"}, "about": "Each species is calculated as one molecule in vacuum, in its lowest form found. Molecules are chosen to fill series, and some have never been made.", "series": ["The ions of MCl5(NHMe2), in the gas", "The ions of NbCl5L (L neutral), in the gas"], "method": {"structure": "The lowest form found of the neutral, a singlet, from starts that the learned potential OrbMol-v2 proposed. It was relaxed in ωB97X-D3(BJ), in PySCF.", "cross_section": "The binary-encounter-Bethe (BEB) model of Kim and Rudd (Phys. Rev. A 50, 3954), a formula with no fitted constant, on the binding and kinetic energies of Hartree–Fock orbitals from PySCF 2.15.1. Those are in def2-TZVP. The level with the largest share (77%) of the orbital that ωB97X-D3(BJ)'s ion lacks is moved to ωB97M-V's vertical ionisation energy, as is any that lies above that, and the others keep Hartree–Fock's energies, which are often too deep. The rates depend strongly on those levels, so they're rougher than the peak. It's the total over all the ions that a collision gives, but leaves out excitation followed by autoionisation. Orbitals of like energies are listed together. Atoms beyond Ne have that basis uncontracted, and SBKJC core potentials, after Huo and Kim (Chem. Phys. Lett. 319, 576). Ionisation from those cores is left out.", "on_G₀W₀'s_levels": "The same sum, on ωB97X-D3(BJ)'s orbitals in that basis, with their binding energies from PySCF's G₀W₀ (density-fitted, by analytic continuation), and with no level moved. Each estimates a band of the photoelectron spectrum, without spin–orbit coupling, though beyond about 20 eV a real band often breaks up into satellites. Levels that DFT puts deeper than 40 eV only keep DFT's energies, and are marked so. A level's make-up is Löwdin's, in the free atoms' orbitals.", "dipole_and_polarisability": "ωB97M-V without its VV10 term, in PySCF, with all electrons in x2c-TZVPPall and diffuse functions. The polarisability is the electronic part alone, from the dipole in small static fields."}, "checks_against_measurements": ["On 1 measured peak cross section of a transition metal's compound, BEB on Hartree–Fock's levels is off by 0.30 Å² (2.0%), but that is too few to judge. BEB on G₀W₀'s levels is off by 9.7%.", "The rates, and the cross sections away from the peak, aren't checked.", "On 23 measured first photoelectron bands of transition metals' compounds (mostly closed shells), G₀W₀ is off by a mean of 0.25 eV (2.6%) and at most 0.7 eV, which passes the limit of 5% that was set beforehand. Their deeper levels aren't checked.", "On 16 measured polarisabilities (of hydrides, halides, three metallocenes and OsO4), ωB97M-V is off by a mean of 0.31 Å³ (3.6%), which passes the limit of 6% that was set beforehand, as do its trends. It had no case like this one, so this counts as unchecked."], "vertical_ionisation_energy_eV": {"ωB97M-V": 10.61, "PBE0-D3(BJ)": 10.1, "r²SCAN-D4": 9.82, "B2GP-PLYP-D3(BJ)": 10.42}, "Hartree–Fock_orbitals_[binding_eV,kinetic_eV,electrons]": [[11.6, 26.0, 2, "moved to the ionisation energy"], [12.3, 25.4, 10], [12.4, 31.4, 2], [13.5, 30.0, 2], [13.8, 25.3, 4], [14.3, 22.8, 4], [14.7, 22.9, 2], [15.1, 33.1, 2], [15.2, 26.7, 2], [15.6, 25.7, 2], [15.7, 29.0, 4], [16.0, 27.2, 2], [17.6, 34.5, 2], [18.7, 28.5, 2], [19.8, 32.0, 2], [24.9, 37.6, 2], [27.0, 37.1, 2], [29.3, 16.1, 8], [30.0, 14.6, 2], [34.7, 47.1, 2], [50.9, 45.9, 6], [80.7, 31.4, 2], [307.1, 435.9, 4], [425.6, 601.9, 2]], "BEB_cross_section_Å²": {"12 eV": 0.181, "15 eV": 2.39, "20 eV": 8.51, "30 eV": 17.1, "50 eV": 24.4, "70 eV": 26.0, "100 eV": 25.3, "200 eV": 20.0, "500 eV": 11.7, "1000 eV": 7.05}, "its_peak": {"eV": 74, "Å²": 26.0}, "BEB_rate_coefficient_for_Maxwellian_electrons_m³_per_s": {"kT = 2 eV": {"value": 3.4e-16, "with_the_methods'_highest_and_lowest_ionisation_energies": [3.4e-16, 4e-16]}, "kT = 3 eV": {"value": 3.6e-15, "with_the_methods'_highest_and_lowest_ionisation_energies": [3.6e-15, 3.9e-15]}, "kT = 5 eV": {"value": 2.9e-14, "with_the_methods'_highest_and_lowest_ionisation_energies": [2.9e-14, 3e-14]}, "kT = 10 eV": {"value": 1.7e-13, "with_the_methods'_highest_and_lowest_ionisation_energies": [1.7e-13, 1.7e-13]}}, "on_G₀W₀'s_levels": {"G₀W₀_levels_[binding_eV,kinetic_eV,electrons,make-up]": [[10.6, 26.3, 2, "100% Cl 3p"], [11.2, 25.4, 8, "98% Cl 3p"], [11.2, 30.4, 4, "75% Cl 3p"], [12.2, 29.0, 2, "60% Cl 3p"], [12.5, 25.5, 4, "92% Cl 3p"], [13.1, 24.4, 4, "70% Cl 3p, 20% Nb 4d"], [13.4, 24.7, 2, "59% Cl 3p, 22% Nb 4d"], [13.9, 26.4, 4, "72% Cl 3p"], [14.0, 29.3, 2, "63% Cl 3p, 28% Nb 4d"], [14.1, 33.0, 2, "48% C 2p, 29% H 1s"], [14.4, 29.1, 2, "30% C 2p, 24% Cl 3p"], [15.0, 27.6, 2, "56% C 2p, 34% H 1s"], [16.3, 35.5, 2, "44% C 2p, 30% N 2p"], [17.0, 28.4, 2, "42% C 2p, 25% N 2p"], [18.0, 32.7, 2, "35% N 2p, 32% C 2p"], [22.2, 38.4, 2, "35% H 1s, 28% C 2s"], [23.9, 38.2, 2, "47% C 2s, 29% H 1s"], [24.5, 16.2, 8, "91% Cl 3s"], [25.1, 14.8, 2, "81% Cl 3s"], [29.7, 47.8, 2, "48% N 2s"], [45.1, 45.6, 6, "98% Nb 4p", "DFT's"], [70.5, 31.4, 2, "97% Nb 4s", "DFT's"], [281.0, 435.5, 4, "99% C 1s", "DFT's"], [394.3, 601.4, 2, "100% N 1s", "DFT's"]], "BEB_cross_section_Å²": {"12 eV": 0.683, "15 eV": 4.46, "20 eV": 11.9, "30 eV": 21.7, "50 eV": 29.4, "70 eV": 30.7, "100 eV": 29.5, "200 eV": 22.9, "500 eV": 13.2, "1000 eV": 7.93}, "its_peak": {"eV": 70, "Å²": 30.7}, "BEB_rate_coefficient_for_Maxwellian_electrons_m³_per_s": {"kT = 2 eV": 6.1e-16, "kT = 3 eV": 5.8e-15, "kT = 5 eV": 4.1e-14, "kT = 10 eV": 2.2e-13}, "agreement": "Its first level, at 10.59 eV, is within 1% of ωB97M-V's vertical ionisation energy. Its peak is 18% above that on Hartree–Fock's levels, and its rate at kT = 3 eV is 59% above theirs."}, "in_ωB97M-V": {"dipole_moment_D": 4.48, "mean_polarisability_Å³": 23.2}, "atoms_in_ωB97X-D3(BJ)_Å": "Nb 0.000 0.000 0.000; Cl 0.323 -1.813 -1.391; Cl -2.275 -0.233 -0.311; Cl 2.266 0.515 -0.180; Cl 0.150 -1.093 1.966; Cl -0.364 2.113 0.914; C 0.657 0.768 -3.170; N -0.014 1.326 -1.976; C -1.298 1.951 -2.359; H 0.040 -0.038 -3.584; H 0.788 1.553 -3.933; H 1.635 0.359 -2.890; H 0.584 2.069 -1.619; H -1.970 1.178 -2.750; H -1.762 2.414 -1.481; H -1.132 2.715 -3.137", "run_times": ["ωB97X-D3(BJ) relaxations of a neutral species, with its vibrations, and its single points in four functionals and with spin–orbit coupling, and its ions at that structure, its Hartree–Fock orbitals and its dipole in small fields, in PySCF (16 atoms): 2,038 s on 16 vCPUs (AMD EPYC).", "ωB97X-D3(BJ) single points of a neutral and its cation, with the neutral's Hartree–Fock orbitals and G0W0 levels, in PySCF (16 atoms): 346 s on 16 vCPUs (Intel Xeon)."]}